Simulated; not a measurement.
{"material": "amorphous Y₈₃Si₁₇ oxynitride with 43% N", "nominal_atomic_percent": {"N": 24.34, "O": 32.27, "Si": 7.38, "Y": 36.02}, "how_its_cells_were_made": "The learned potential PET-MAD-S 1.6 cooled 6 melts of about 100 atoms (starting temperature 3500 to 4300 K) at 76 to 95 K/ps, with its pressure corrected to DFT's, to 45% of their starting temperature, and then to 300 K in a few ps. VASP, in r²SCAN+rVV10 without spin, then relaxed each glass's atoms and volume at 0 K. Springs kept the hot anions from pairing. So fast a quench leaves more disorder than a real glass has, and the composition may really crystallise or unmix.", "cell": "Number 4 of 6. One cell's values scatter about the glass's.", "atoms_in_the_cell": {"N": 24, "O": 32, "Si": 7, "Y": 36}, "structure": {"method": "A learned potential's quench, last relaxed in r²SCAN+rVV10 by our DFT code.", "cubic_cell_side_angstrom": 11.278, "positions_angstrom": {"N": [[7.49, 5.8, 6.06], [0.6, 10.28, 1.83], [10.96, 5.32, 0.32], [3.01, 4.24, 0.37], [7.8, 0.51, 1.44], [1.11, 8.48, 10.97], [5.19, 10.53, 7.49], [2.28, 6.66, 9.16], [4.39, 7.03, 0.37], [11.26, 5.67, 6.66], [9.92, 9.93, 10.85], [10.2, 8.14, 1.67], [6.01, 4.82, 9.76], [6.83, 9.54, 5.62], [6.07, 7.85, 7.89], [4.97, 10.53, 10.93], [9.35, 6.94, 9.25], [7.87, 10.15, 8.3], [1.92, 0.95, 11.04], [9.97, 2.52, 5.26], [8.78, 3.99, 8.52], [10.85, 0.82, 7.39], [5.91, 7.43, 3.81], [10.66, 2.48, 10.34]], "O": [[9.74, 5.37, 4.08], [2.54, 10.51, 4.84], [8.58, 7.94, 4.09], [5.21, 4.7, 2.94], [4.63, 1.93, 5.47], [8.44, 3.03, 1.25], [2.44, 4.6, 5.15], [4.23, 2.38, 9.25], [0.81, 8.79, 8.13], [11.19, 0.07, 4.81], [0.25, 7.95, 4.34], [9.99, 9.3, 6.36], [2.41, 0.65, 7.54], [5.87, 2.57, 1.12], [2.06, 6.65, 2.5], [3.25, 7.63, 5.64], [3.57, 9.54, 2.33], [8.6, 0.05, 3.92], [7.45, 1.73, 10.37], [7.47, 3.32, 4.04], [5.96, 0.42, 3.55], [7.72, 5.79, 1.22], [4.17, 4.99, 7.16], [1.78, 3.77, 8.27], [0.83, 4.27, 2.85], [6.87, 8.48, 11.16], [3.0, 9.34, 9.43], [7.16, 9.52, 2.8], [11.15, 1.8, 2.23], [3.24, 2.22, 2.64], [1.29, 2.11, 5.39], [7.6, 1.81, 7.16]], "Si": [[6.5, 9.45, 7.41], [11.1, 1.43, 5.8], [7.33, 1.96, 0.74], [1.74, 8.27, 9.37], [11.11, 9.15, 0.66], [7.31, 11.13, 2.9], [7.08, 8.56, 4.25]], "Y": [[3.77, 2.09, 0.42], [1.21, 1.82, 9.02], [2.67, 10.11, 0.42], [5.34, 6.76, 6.02], [2.39, 8.42, 3.82], [6.32, 2.87, 8.78], [10.86, 0.6, 0.42], [8.58, 11.06, 6.26], [5.44, 2.58, 3.55], [9.08, 4.32, 10.95], [1.11, 10.35, 6.58], [8.3, 3.68, 6.16], [10.9, 5.23, 8.75], [3.65, 4.71, 9.33], [7.26, 10.54, 10.62], [0.22, 4.2, 4.96], [1.6, 0.74, 3.31], [2.21, 6.48, 0.3], [7.44, 5.61, 3.58], [4.96, 8.24, 9.83], [5.36, 8.51, 1.73], [11.05, 6.26, 2.51], [9.21, 2.15, 3.2], [7.46, 6.06, 8.38], [0.79, 3.46, 0.8], [3.09, 2.95, 6.52], [2.98, 4.68, 3.02], [5.61, 5.17, 0.68], [2.17, 6.19, 6.81], [9.86, 9.05, 8.69], [9.25, 1.79, 8.75], [3.99, 0.07, 8.99], [8.76, 7.47, 0.16], [9.76, 7.06, 5.77], [10.25, 9.49, 3.52], [4.7, 11.0, 5.42]]}}, "density": {"method": "The volume that VASP's r²SCAN+rVV10 gave after the learned potential's quench.", "known_error": "It was 4% from the measured density (root mean square) in 45 oxide glasses and dense films.", "g_per_cm3": 4.91}, "thermal_conductivity": {"method": "Calculated by the harmonic theory of Allen and Feldman, in r²SCAN+rVV10 without spin, by our plane-wave PAW DFT code. That relaxed the cell's atoms again at its volume, to 0.003 eV/Å, and found its force constants by perturbation theory, at 500 eV and Γ. They were interpolated to 4×4×4 wavevectors, with the long-ranged forces of the Born charges. A mode's diffusivity sums its couplings to the others by the heat flux, and we gave that sum's delta function a Gaussian's standard deviation of 1.1 meV, which is four spacings of the lower half of the modes. The modes have Bose–Einstein statistics, and the structure is frozen at every temperature. Anharmonicity, the long free paths of sound waves, any electrons' heat and a film's interfaces are left out.", "known_error": "It usually reads low, and it failed its check on films. For about 55 bulk oxide glasses at room temperature, it gave a median 0.8 of the measured value, and 0.65 to 1.1 for eight in ten. About a quarter of those were measured as diffusivities, which we multiplied by our own heat capacities. For 19 oxide and nitride films the median was 0.8 too, but that range was 0.5 to 1.6, and it predicted the changes between one laboratory's films no better than assuming none. In–Zn and In–Ga–Zn oxides read 0.45 to 0.75, and no oxide of Hf or Zr could be checked. Other temperatures are nearly unchecked, and the cold values can be much lower still, as Si₃N₄'s was at 100 K.", "at_300_k_w_per_m_k": 0.873, "along_x_y_and_z_at_300_k_w_per_m_k": [0.878, 0.826, 0.915], "by_temperature_w_per_m_k": {"100 K": 0.48, "150 K": 0.643, "200 K": 0.751, "250 K": 0.824, "300 K": 0.873, "400 K": 0.932, "500 K": 0.964, "600 K": 0.983}}, "dielectric_response": {"method": "Perturbation theory in r²SCAN+rVV10 by our DFT code, on a shifted 2×2×2 mesh, with the ions' part from the harmonic modes at Γ. One soft mode can dominate that part in a cell.", "known_error": "These weren't themselves checked against measurements. In 356 oxide cells both constants were a median 2% above those of a method in VASP, whose static constant erred by about 25% against measured oxides. That one was 1.6 to 1.8 times too high for five of nine films with much La or Zr, and only 0.4 to 0.6 of the four highest measured constants, those of Nb₂O₅, SrTa₂O₆, LaLuO₃ and a bismuth borate.", "electronic_dielectric_constant": 4.85, "static_dielectric_constant": 19.6, "mean_born_charges_e": {"N": -2.99, "O": -2.5, "Si": 3.13, "Y": 3.61}}, "run_times": ["r²SCAN+rVV10 relaxation, perturbation theory with a field and Allen–Feldman sums in our DFT code (99 atoms): 550 s on 16 vCPUs (AMD EPYC)."]}